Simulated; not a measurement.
{"formula": "C2H6Ag2N12", "space_group": "C2/c", "property": "Seebeck coefficient against doping and temperature", "of": {"carriers": "holes"}, "method": {"name": "Boltzmann equation at a constant relaxation time, on HSE06's bands with spin–orbit coupling, as our own script fitted them to its levels and r²SCAN's", "program": "The DFT code and BoltzTraP2 26.3.1", "known_error": "In our tests on 16 doped crystals with gaps under 1 eV in r²SCAN, it missed 66 measured coefficients by 20 μV/K in the median, and nine in ten by under 70. Our checks add no k-points between the lines that a note describes, so a value can occasionally be off by several times what they show, above all where many bands cross near an edge, as in a supercell."}, "notes": ["Each mass is that of one parabolic band with as many holes and the same conductivity or Seebeck coefficient.", "The values without an axis are for grains of all orientations side by side. In so low a symmetry the axes are the conductivity's principal ones, which are found anew at each doping and temperature.", "While one sign of carrier conducts, the coefficient depends on how the relaxation time changes with energy, and not on its length. The second set of values has scattering in proportion to the density of states, which in doped crystals missed measurements by more, nearly always falling short, and sometimes had the wrong sign.", "The highest power factor is sought among the dopings of 10¹⁷ to 10²¹ per cm³ that give the coefficient the carriers' own sign, and leave the Fermi level within 0.5 eV of the gap.", "Doping only moves the Fermi level in the static crystal's bands, which is crude at 10²¹ per cm³. Phonon drag and polarons are left out, and whether the crystal can be so doped or so heated isn't calculated."], "caution": "The crystal's structure or ground state is in some doubt; see the notes after the results.", "values": {"net_doping_per_cm3": [1e+18, 1e+19, 1e+20, 1e+21], "seebeck_coefficient_microvolt_per_K": {"300 K": [564, 367, 180, 44], "600 K": [649, 451, 256, 89], "900 K": [697, 499, 302, 121]}, "seebeck_coefficient_with_scattering_by_density_of_states_microvolt_per_K": {"300 K": [513, 316, null, 24], "600 K": [598, 400, 206, 55], "900 K": [649, 450, 255, 81]}, "seebeck_coefficient_by_axis_microvolt_per_K": {"best conducting": {"300 K": [566, 369, 182, null], "600 K": [651, 453, null, null], "900 K": [null, null, null, null]}, "second": {"300 K": [554, 357, 167, 62], "600 K": [626, 428, 231, 106], "900 K": [718, 520, 324, 136]}, "third": {"300 K": [574, 377, 192, 17], "600 K": [671, 473, 279, 54], "900 K": [668, 470, 273, 91]}}, "conductivity_over_relaxation_time_1e18_per_ohm_m_s": {"300 K": [0.016, 0.16, 1.5, 9.8], "600 K": [0.013, 0.13, 1.2, 9.2], "900 K": [0.011, 0.11, 1.0, 8.3]}, "conductivity_over_relaxation_time_by_axis_1e18_per_ohm_m_s": {"best conducting": {"300 K": [0.024, 0.24, 2.4, null], "600 K": [0.02, 0.2, null, null], "900 K": [null, null, null, null]}, "second": {"300 K": [0.014, 0.14, 1.3, 7.9], "600 K": [0.0099, 0.098, 0.92, 7.5], "900 K": [0.0077, 0.077, 0.76, 6.9]}, "third": {"300 K": [0.009, 0.09, 0.89, 5.9], "600 K": [0.0084, 0.084, 0.83, 5.2], "900 K": [0.0072, 0.071, 0.68, 4.5]}}, "undoped_seebeck_coefficient_microvolt_per_K": {"900 K": 810}, "undoped_seebeck_coefficient_with_scattering_by_density_of_states_microvolt_per_K": {"900 K": 936}, "undoped_seebeck_coefficient_by_axis_microvolt_per_K": {"best conducting": {"900 K": null}, "second": {"900 K": 374}, "third": {"900 K": 1008}}, "undoped_conductivity_over_relaxation_time_1e18_per_ohm_m_s": {"900 K": 0.00021}, "undoped_conductivity_over_relaxation_time_by_axis_1e18_per_ohm_m_s": {"best conducting": {"900 K": null}, "second": {"900 K": 0.0002}, "third": {"900 K": 0.00013}}, "undoped_carriers_of_each_sign_per_cm3": {"900 K": 1.7e+16}, "fermi_level_below_the_valence_band_top_eV": {"300 K": [-0.11, -0.05, 0.03, 0.17], "600 K": [-0.27, -0.15, -0.03, 0.16], "900 K": [-0.46, -0.28, -0.1, 0.13]}, "conductivity_mass_in_electron_masses": {"300 K": [1.8, 1.8, 1.9, 2.9], "600 K": [2.2, 2.2, 2.3, 3.1], "900 K": [2.7, 2.7, 2.7, 3.4]}, "seebeck_mass_in_electron_masses": {"300 K": [1.7, 1.7, 1.7, 1.5], "600 K": [1.7, 1.7, 1.7, 1.6], "900 K": [1.6, 1.6, 1.6, 1.5]}, "highest_power_factor_over_relaxation_time_1e10_W_per_m_K2_s": {"300 K": 5.0, "600 K": 9.8, "900 K": 14}, "doping_at_that_power_factor_per_cm3": {"300 K": 1e+20, "600 K": 3e+20, "900 K": 5e+20}, "seebeck_coefficient_at_that_power_factor_microvolt_per_K": {"300 K": 152, "600 K": 168, "900 K": 174}, "gap_of_these_bands_eV": 1.7}, "structure": {"cell": {"a": 18.107, "b": 3.418, "c": 14.338, "beta": 91.15}, "sites": [["Ag", "8f", 0.1671, 0.0783, 0.3429], ["C", "8f", 0.1783, 0.4224, 0.5662], ["N", "8f", 0.0555, 0.1443, 0.8781], ["N", "8f", 0.0904, 0.4069, 0.1516], ["N", "8f", 0.1047, 0.4598, 0.567], ["N", "8f", 0.1534, 0.3577, 0.1991], ["N", "8f", 0.2097, 0.4609, 0.1471], ["N", "8f", 0.2166, 0.3003, 0.4899], ["H", "8f", 0.0139, 0.0561, 0.3804], ["H", "8f", 0.0376, 0.3469, 0.831], ["H", "8f", 0.0581, 0.28, 0.9414]], "relaxed_in": "r²SCAN+rVV10", "starting_structure": "a measured one from the Crystallography Open Database"}, "ground_state": {"method": "r²SCAN+rVV10", "program": "dft", "energy_above_hull_meV_per_atom": 296, "magnetic_order": "none"}, "notes_on_the_results": {"notes": ["The bands are r²SCAN's, corrected by a fit to HSE06's own levels at 36 k-points. Near the edges the fit misses a point that is left out of it by about 2 meV, on average.", "The bands have a gap of 1.70 eV, against a gap of 0.79 eV in r²SCAN with spin–orbit coupling.", "The sums count the calculated bands' states within 1.2 eV of the band edges, with BoltzTraP2's limit on the Fermi function's argument (fd._FD_XMAX) set to 60. For the second set, our script finds the mean squared velocity at each energy in bins of 0.005 meV, on up to eight randomly shifted k-meshes.", "BoltzTraP2 interpolated the bands from 219 k-points that symmetry leaves distinct, and misses further points near the edges by about 1 meV. The crystal's lattice planes lie up to 14.3 Å apart, so each k-point near a band edge was put on a line of 12 across the zone, at right angles to those planes. As a check, the sums were repeated with lines of half as many, and with a Fourier series that is smoother from one line to the next, each time with other random shifts. That changes the given tables of Seebeck coefficients and conductivities by 5% or less, with a coefficient's size taken as at least 86 μV/K and at most 500. Any that it changes by over 5%, or doesn't give, is null, as is an axis's coefficient wherever its conductivity is. So is any mass or power factor that rests on one, or itself changes by over 10%, or whose best doping isn't settled.", "The undoped values hang on the gap, and the coefficient above all on the assumption that electrons and holes have the same relaxation time. At 900 K they hold only for a perfect crystal, since a real one's defects can outnumber so few carriers. At 300 and 600 K so few carriers cross the gap that they aren't given.", "The remaining notes are on the crystal's structure and ground state.", "Its volume ends 8% smaller than in the measured structure from which it began. The calculation leaves out thermal and zero-point expansion.", "At its size, the gap in r²SCAN+rVV10 is typically 20 to 40% too narrow, by our tests, and can be under half the real one."]}, "run_times": {"this_property": ["r²SCAN single point (44 atoms, 20 k-points): 24 s on 4 vCPUs (AMD EPYC).", "r²SCAN single point (44 atoms, 135 k-points): 16 s on 16 vCPUs (AMD EPYC).", "r²SCAN single point with band energies, 2 runs (44 atoms, 81 k-points): 12 s (bands at 13 k-points) and 25 s (bands at 113 k-points) on 16 vCPUs (AMD EPYC).", "r²SCAN+SOC single point with band energies, 4 runs (44 atoms, 40 k-points): from 40 s (bands at 8 k-points) to 1.7 min (bands at 63 k-points) on 16 vCPUs (Intel Xeon), summing to 4.8 min.", "Gaussian-process model of a hybrid's correction to the bands, 3 runs: 2 s each on 4 vCPUs (Intel Xeon), summing to 6 s.", "HSE06+SOC single point with band energies, 5 runs (44 atoms, 10 k-points, bands at 6 k-points, light settings): 2.2 to 3.1 min each on 32 vCPUs (Intel Xeon), summing to 14 min.", "r²SCAN+SOC single point with band energies, 3 runs (44 atoms, 40 k-points, bands at 54 k-points): 57 s to 2.6 min each on 16 vCPUs (Intel Xeon), summing to 5.5 min.", "BoltzTraP2, band interpolation and Boltzmann transport, 3 runs (44 atoms, 6 bands): from 6 s (114 irreducible k-points) to 8 s (219 irreducible k-points) on 4 vCPUs (AMD EPYC), summing to 22 s.", "Together these used 10 vCPU-hours."]}}